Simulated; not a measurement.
{"material": "amorphous P₀.₉Be₀.₁O₂.₃₅ on 3C-SiC", "family": "amorphous insulators on silicon, germanium and other cubic channels", "design": {"channel": "3C-SiC", "host": "P", "guest": "Be", "share": 0.1, "nitrogen": 0}, "what": "one cell of amorphous P₀.₉Be₀.₁O₂.₃₅", "formula": "Be3O78P30", "method": "Quenched from the melt with the learned potential PET-MAD, which also gave the vibrations, and relaxed with its cell in r²SCAN (our DFT code). The gap with vibrations is from one snapshot, so its difference from the gap at rest is noisy. A gap is at Γ. It passes over one filled level for every 20 anions, and up to as many empty ones that are spread over fewer than ten atoms. The optical permittivity is from r²SCAN in VASP.", "check_against_measurements": {"summary": "This method failed its check, against internal photoemission from one group on 12 channels and photoemission from seven groups on silicon. Between channels, a change in the insulator's conduction edge over the channel's valence edge was 0.68 eV off (root mean square), where 0.5 was allowed and predicting no change gives 0.70. A change of insulator was 0.69 eV off for electrons, against 0.64, and 0.87 for holes, against 0.92. Without silica, both were about twice as far off as predicting no change. Against internal photoemission, the conduction edges of insulators other than silica lay 0.5 eV too low on silicon, on average, and 0.5 eV too high on germanium. Barriers for holes were 0.7 eV too high on average, and Al₂O₃'s and HfO₂'s on silicon 0.9 to 2.3 eV too high. Nine of the alloy channels weren't compared, SiGe among them. The channel's gap, which the barrier for electrons subtracts, is unchecked, as are the density, the permittivity and the bonds.", "properties": {}}, "caveats": ["By our own rule, a cell is partly crystallised if its cations' strongest Bragg peak is over half a perfect crystal's. Glassy ones have 0.15 to 0.4 of it, and some lie between.", "The hybrid's gaps of these glasses can miss those of real films by about 2 eV either way. Silica's is 9.9 eV against a measured 8.9 (Afanas'ev and Stesmans, 2000)."], "quench_ps": 13.8, "partly_crystallised": false, "density_g_cm3": 1.775, "optical_permittivity_zz": 1.91, "gap_ev": {"r2scan": 5.447, "hse06": 6.583, "dielectric_dependent_pbe0": 10.185, "dielectric_dependent_pbe0_with_vibrations": 9.605}, "cations": {"Be": {"anions_around": 4.0, "median_bond_angstrom": 1.608}, "P": {"anions_around": 3.967, "median_bond_angstrom": 1.577}}, "largest_force_left_ev_angstrom": 0.119, "structure_from_learned_potential": {"lattice_angstrom": [[12.966, 0.0, 0.0], [0.0, 12.966, 0.0], [0.0, 0.0, 12.966]], "sites_fractional": [["O", 0.5788, 0.6748, 0.7285], ["O", 0.0866, 0.3169, 0.4247], ["O", 0.7759, 0.0815, 0.0706], ["P", 0.6182, 0.8455, 0.1592], ["O", 0.9598, 0.1802, 0.3899], ["O", 0.3163, 0.1356, 0.3267], ["P", 0.046, 0.2472, 0.3372], ["O", 0.6207, 0.7345, 0.1397], ["O", 0.1741, 0.4458, 0.893], ["O", 0.0969, 0.5658, 0.0127], ["O", 0.4242, 0.0603, 0.1752], ["O", 0.8444, 0.3961, 0.152], ["O", 0.9555, 0.0331, 0.0253], ["O", 0.2938, 0.9036, 0.0801], ["O", 0.2893, 0.5916, 0.9645], ["P", 0.3132, 0.0014, 0.5233], ["P", 0.1624, 0.7087, 0.5051], ["O", 0.9113, 0.2181, 0.0805], ["O", 0.1949, 0.3999, 0.5576], ["P", 0.7871, 0.4288, 0.8632], ["O", 0.1958, 0.0331, 0.5325], ["P", 0.2723, 0.9746, 0.7338], ["P", 0.2046, 0.3576, 0.4502], ["P", 0.4277, 0.2731, 0.9363], ["O", 0.1976, 0.0682, 0.7218], ["O", 0.2868, 0.716, 0.5241], ["O", 0.2596, 0.2468, 0.4716], ["O", 0.3792, 0.7012, 0.6991], ["P", 0.0787, 0.7353, 0.8598], ["O", 0.6901, 0.0081, 0.909], ["O", 0.0634, 0.158, 0.6042], ["O", 0.9072, 0.5443, 0.0376], ["Be", 0.8947, 0.2904, 0.1865], ["O", 0.2457, 0.2382, 0.167], ["O", 0.1603, 0.7736, 0.3977], ["O", 0.9857, 0.039, 0.2198], ["O", 0.3411, 0.3515, 0.908], ["O", 0.1161, 0.7838, 0.5782], ["P", 0.1124, 0.0599, 0.6254], ["O", 0.2481, 0.4112, 0.3621], ["O", 0.1312, 0.7928, 0.9411], ["Be", 0.2711, 0.4552, 0.6277], ["O", 0.0557, 0.9617, 0.6483], ["O", 0.6796, 0.4052, 0.8071], ["O", 0.3491, 0.9847, 0.6406], ["P", 0.4833, 0.0095, 0.0959], ["P", 0.234, 0.1564, 0.2411], ["P", 0.8406, 0.1658, 0.3597], ["Be", 0.101, 0.85, 0.6781], ["O", 0.3322, 0.9181, 0.4521], ["O", 0.8507, 0.3231, 0.8467], ["O", 0.3759, 0.1048, 0.5024], ["P", 0.3607, 0.1974, 0.4244], ["O", 0.8432, 0.7202, 0.2197], ["P", 0.5042, 0.7388, 0.6729], ["P", 0.8761, 0.1264, 0.0241], ["O", 0.4028, 0.1703, 0.8708], ["O", 0.7594, 0.4247, 0.9812], ["O", 0.1961, 0.8675, 0.2473], ["O", 0.2873, 0.4255, 0.7407], ["O", 0.0407, 0.7801, 0.7618], ["O", 0.8636, 0.1425, 0.9063], ["O", 0.7784, 0.1869, 0.46], ["O", 0.024, 0.7896, 0.2679], ["P", 0.6869, 0.0067, 0.0205], ["P", 0.3661, 0.6536, 0.5885], ["O", 0.1771, 0.6687, 0.2259], ["O", 0.4768, 0.6845, 0.5537], ["O", 0.1322, 0.1669, 0.3136], ["O", 0.5262, 0.3196, 0.8784], ["O", 0.6309, 0.0488, 0.4548], ["O", 0.5091, 0.8516, 0.6659], ["O", 0.3424, 0.9951, 0.8282], ["P", 0.2437, 0.3635, 0.8293], ["P", 0.9384, 0.7662, 0.186], ["O", 0.2184, 0.8742, 0.7344], ["O", 0.842, 0.5175, 0.8252], ["O", 0.3401, 0.5421, 0.5862], ["O", 0.82, 0.2291, 0.2661], ["O", 0.1868, 0.2684, 0.8146], ["O", 0.1255, 0.6035, 0.4937], ["O", 0.8114, 0.0497, 0.3551], ["P", 0.7935, 0.482, 0.093], ["O", 0.4496, 0.2615, 0.4074], ["O", 0.1399, 0.6271, 0.8345], ["P", 0.7423, 0.0573, 0.4709], ["O", 0.5939, 0.0621, 0.0768], ["P", 0.8087, 0.2113, 0.8187], ["O", 0.0055, 0.3026, 0.2455], ["O", 0.0015, 0.7018, 0.1024], ["O", 0.2128, 0.0444, 0.2006], ["O", 0.5116, 0.893, 0.1054], ["O", 0.9247, 0.8744, 0.127], ["P", 0.3485, 0.0722, 0.9241], ["P", 0.993, 0.9759, 0.1278], ["P", 0.6142, 0.3014, 0.7969], ["P", 0.2129, 0.936, 0.1487], ["O", 0.8282, 0.1734, 0.7164], ["P", 0.9906, 0.62, 0.0152], ["O", 0.8028, 0.0041, 0.55], ["O", 0.4402, 0.0171, 0.9803], ["O", 0.5821, 0.2732, 0.6943], ["O", 0.9743, 0.6789, 0.9134], ["O", 0.1017, 0.9362, 0.0939], ["O", 0.7016, 0.9015, 0.0746], ["P", 0.1895, 0.5616, 0.926], ["O", 0.6907, 0.2211, 0.8551], ["O", 0.2533, 0.0945, 0.9778], ["P", 0.1465, 0.7605, 0.2808], ["O", 0.4482, 0.2539, 0.0441], ["O", 0.6374, 0.8963, 0.2589]]}, "structure_after_r2scan": {"lattice_angstrom": [[12.896, 0.218, -1.226], [0.218, 12.341, 0.919], [-1.226, 0.919, 13.152]], "sites_fractional": [["O", 0.558, 0.5959, 0.8669], ["O", 0.0835, 0.3268, 0.3791], ["O", 0.793, 0.0599, 0.0404], ["P", 0.6494, 0.8257, 0.1831], ["O", 0.978, 0.162, 0.3622], ["O", 0.3406, 0.16, 0.34], ["P", 0.0512, 0.2454, 0.3054], ["O", 0.64, 0.7121, 0.1734], ["O", 0.1628, 0.4459, 0.8932], ["O", 0.0973, 0.5402, 0.0188], ["O", 0.4777, 0.0882, 0.1975], ["O", 0.8043, 0.3858, 0.1159], ["O", 0.9676, 0.0472, 0.9928], ["O", 0.3315, 0.902, 0.1573], ["O", 0.2925, 0.5583, 0.0031], ["P", 0.3285, 0.005, 0.5437], ["P", 0.1612, 0.7279, 0.5473], ["O", 0.8899, 0.2304, 0.0281], ["O", 0.1797, 0.41, 0.5258], ["P", 0.7341, 0.4549, 0.8103], ["O", 0.208, 0.0395, 0.5295], ["P", 0.289, 0.967, 0.7473], ["P", 0.1979, 0.3818, 0.4253], ["P", 0.4049, 0.2915, 0.9124], ["O", 0.2207, 0.0776, 0.7097], ["O", 0.2818, 0.7343, 0.5998], ["O", 0.269, 0.2679, 0.458], ["O", 0.3577, 0.6279, 0.7812], ["P", 0.077, 0.7576, 0.8781], ["O", 0.6402, 0.988, 0.9214], ["O", 0.086, 0.1918, 0.5631], ["O", 0.9044, 0.537, 0.0219], ["Be", 0.8766, 0.2781, 0.1359], ["O", 0.2365, 0.2865, 0.175], ["O", 0.1526, 0.8031, 0.4359], ["O", 0.0042, 0.0371, 0.1882], ["O", 0.3265, 0.3768, 0.8374], ["O", 0.0947, 0.7866, 0.6034], ["P", 0.1295, 0.0824, 0.6046], ["O", 0.2269, 0.4538, 0.3403], ["O", 0.133, 0.8065, 0.9648], ["Be", 0.2048, 0.5023, 0.5946], ["O", 0.0618, 0.9891, 0.6268], ["O", 0.6167, 0.4284, 0.7603], ["O", 0.3652, 0.9677, 0.6671], ["P", 0.5132, 0.0281, 0.124], ["P", 0.2467, 0.1855, 0.2455], ["P", 0.8735, 0.1151, 0.3109], ["Be", 0.0947, 0.8676, 0.6862], ["O", 0.3516, 0.9265, 0.4788], ["O", 0.7985, 0.3462, 0.7911], ["O", 0.3903, 0.114, 0.5315], ["P", 0.3763, 0.2177, 0.4428], ["O", 0.8784, 0.7248, 0.2044], ["P", 0.4806, 0.6804, 0.8071], ["P", 0.8692, 0.1296, 0.9824], ["O", 0.3847, 0.1763, 0.8687], ["O", 0.7422, 0.4294, 0.9305], ["O", 0.2021, 0.9051, 0.2851], ["O", 0.1777, 0.4736, 0.7081], ["O", 0.0317, 0.8197, 0.7739], ["O", 0.8279, 0.1464, 0.8644], ["O", 0.7947, 0.101, 0.3917], ["O", 0.0692, 0.7672, 0.265], ["P", 0.6849, 0.0005, 0.0268], ["P", 0.3598, 0.6342, 0.6624], ["O", 0.2642, 0.6989, 0.3314], ["O", 0.4729, 0.674, 0.673], ["O", 0.1468, 0.1666, 0.3042], ["O", 0.5148, 0.3196, 0.8779], ["O", 0.6951, 0.9528, 0.3186], ["O", 0.4675, 0.7942, 0.8224], ["O", 0.3584, 0.9856, 0.8512], ["P", 0.1965, 0.3869, 0.8011], ["P", 0.9774, 0.7521, 0.1751], ["O", 0.2236, 0.8715, 0.751], ["O", 0.7725, 0.555, 0.7655], ["O", 0.3305, 0.5354, 0.6143], ["O", 0.8265, 0.179, 0.2095], ["O", 0.1543, 0.2793, 0.8048], ["O", 0.1376, 0.6142, 0.5318], ["O", 0.8892, 0.985, 0.3236], ["P", 0.7642, 0.4873, 0.0394], ["O", 0.4673, 0.2812, 0.4419], ["O", 0.1378, 0.6485, 0.8584], ["P", 0.8013, 0.9672, 0.3997], ["O", 0.6193, 0.0713, 0.0871], ["P", 0.7585, 0.2312, 0.7692], ["O", 0.9918, 0.2935, 0.2017], ["O", 0.0259, 0.668, 0.1147], ["O", 0.2482, 0.0785, 0.1949], ["O", 0.5454, 0.9016, 0.1618], ["O", 0.9688, 0.8662, 0.0967], ["P", 0.3458, 0.0704, 0.9295], ["P", 0.0207, 0.9794, 0.1036], ["P", 0.5529, 0.3214, 0.7707], ["P", 0.2418, 0.9553, 0.1828], ["O", 0.7655, 0.1982, 0.6709], ["P", 0.9941, 0.6078, 0.0159], ["O", 0.8275, 0.8953, 0.4967], ["O", 0.444, 0.0224, 0.0148], ["O", 0.4741, 0.3067, 0.6823], ["O", 0.974, 0.6961, 0.9182], ["O", 0.137, 0.9569, 0.0956], ["O", 0.7193, 0.8943, 0.1103], ["P", 0.188, 0.5497, 0.946], ["O", 0.648, 0.2283, 0.8059], ["O", 0.2468, 0.0776, 0.9637], ["P", 0.1845, 0.7818, 0.3314], ["O", 0.413, 0.28, 0.0238], ["O", 0.7036, 0.8361, 0.3012]]}, "run_times": ["r²SCAN and HSE06 on the channel's crystal in our DFT code (8 atoms): 9 s on 16 vCPUs (AMD EPYC).", "melt, quench and vibrations of the glass with PET-MAD, 6 runs (111 atoms): 2,405 to 2,596 s each on 4 vCPUs (AMD EPYC).", "r²SCAN relaxation of the glass in our DFT code, 5 runs (111 atoms): 240 to 1,753 s each on 16 vCPUs (AMD EPYC, Intel Xeon).", "levels of the glass in our DFT code, once with HSE06 and twice with dielectric-dependent PBE0, 5 runs (111 atoms): 242 to 491 s each on 16 vCPUs (AMD EPYC).", "r²SCAN relaxation of the glass in our DFT code, with no result: 1,080 s on 16 vCPUs (AMD EPYC).", "melt and quench of the insulator on the channel with PET-MAD, 10 runs (240 atoms): 577 to 1,765 s each on 16 vCPUs (AMD EPYC, Intel Xeon).", "r²SCAN relaxation of the stack in our DFT code, 10 runs (240 atoms): 117 to 576 s each on 16 vCPUs (AMD EPYC, Intel Xeon)."]}